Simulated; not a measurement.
{"formula": "CaAlIO6", "space_group": "P-31c", "property": "effective masses", "method": {"name": "r²SCAN without spin–orbit coupling or phonons, as the bare bands' conductivity masses, averaged over each edge's carriers at 300 K", "program": "The DFT code and BoltzTraP2 26.3.1", "known_error": "We have no test on bands as narrow as its holes', whose masses depend strongly on the functional, and whose real carriers often hop as small polarons, while in our tests the electrons' masses of 12 semiconductors were 8% off HSE06's."}, "notes": ["A carrier's mass is the harmonic mean over directions.", "The distance to the next band is the least at one k-point, among the states within 0.1 eV of the edge.", "Coordinates of k are in the reciprocal axes of the conventional cell.", "The remaining notes are on the crystal's structure and ground state.", "The gap in r²SCAN is typically 20 to 30% too narrow, by our tests."], "values": {"electron_mass_mₑ": 0.74, "electron_masses_by_direction_mₑ": {"in the ab plane": 0.63, "along c": 1.1}, "electron_density_of_states_mass_mₑ": 0.73, "effective_density_of_conduction_states_at_300_K_per_cm3": 1.6e+19, "conduction_bottom_at": "Γ", "distance_to_the_next_conduction_band_eV": 0.28, "hole_mass_mₑ": 8.8, "hole_masses_by_direction_mₑ": {"in the ab plane": 9.8, "along c": 7.4}, "hole_density_of_states_mass_mₑ": 26, "effective_density_of_valence_states_at_300_K_per_cm3": 3.3e+21, "valence_top_at": "near k = (0.28, 0.12, 0.07)", "distance_to_the_next_valence_band_eV": 0.0}, "structure": {"cell": {"a": 5, "c": 10.123}, "sites": [["Ca", "2b", 0, 0, 0], ["Al", "2c", "1/3", "2/3", 0.25], ["I", "2d", "2/3", "1/3", 0.25], ["O", "12i", 0.0041, 0.3754, 0.6463]], "relaxed_in": "r²SCAN", "starting_structure": "a calculated one from the Alexandria database"}, "ground_state": {"method": "r²SCAN", "program": "dft", "energy_above_hull_meV_per_atom": 0, "magnetic_order": "none"}, "notes_on_the_results": {"notes": ["The valence band comes within 0.02 eV of its top at a point near k = (0.37, 0, 0) too."]}, "run_times": {"this_property": ["r²SCAN single point with band energies, 2 runs (18 atoms, 48 k-points): 7 s (bands at 1 k-point) and 15 s (bands at 35 k-points) on 4 vCPUs.", "r²SCAN single point with band energies, 4 runs (18 atoms, 48 k-points): from 14 s (bands at 215 k-points) to 20 s (bands at 320 k-points) on 16 vCPUs (AMD EPYC), summing to 68 s.", "BoltzTraP2, band interpolation and Boltzmann transport (18 atoms, 8 bands, 468 irreducible k-points): 7 s on 4 vCPUs (AMD EPYC).", "Together these used 20 vCPU-minutes."]}}